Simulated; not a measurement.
{"material": "amorphous SiO₂/largely crystalline HfO₂ with an oxide layer of 75% Ti and 25% Tc", "family": "dipole layers between amorphous silica and largely crystalline hafnia", "design": {"dopant": "Tc", "codopant": "Ti", "share": 75}, "added_cations_1e14_per_cm2": {"Tc": 1.81, "Ti": 5.44}, "method": "Learned potentials made this structure. NEP89 quenched the two films, and PET-MAD relaxed them, and then, with every mass set to 25 u, melted the middle of the stack at 5000 K, held it at 3200 K for 4.5 ps, cooled it to 1400 K in 9 ps and then to 100 K, and relaxed it. r²SCAN at 500 eV (PAW, Γ point, dipole correction) then relaxed it for up to 12 steps, towards 0.12 eV/Å. Atoms tagged 0 stayed where the potentials put them, and those tagged 2 moved as one body. The undoped stacks' and crystalline oxides' values were calculated beforehand in the DFT code, with the same PAW files. A threshold shift is the vacuum step of a blank, which is the same stack with a layer of HfO₂, less this stack's. In trials with Tc alone, no chain of bonds joined the silica to the hafnia in 8 of 11 cells. The shift of such a cell is that of two separate faces with the oxide between them, and not of a bonded gate stack.", "check_against_measurements": "This method missed its check: for six elements, differences between mean shifts were 0.32 V off, where 0.25 was allowed and predicting no change gives 0.44. That supports a large change's direction, and not its size. The other quantities are unchecked. No measured shift was compared for Tc. Measured with Ti alone, in other stacks: about +0.25 V for 1 nm of its oxide (Maeng et al., Applied Physics Letters 96, 082905, 2010).", "limits": "There is no silicon channel, gate metal or fixed charge, and the layer was put at the interface by hand. The potentials have no explicit long-range electrostatics. PET-MAD's energies favour large dipoles more than r²SCAN's do, so it probably exaggerates differences between layers. The slab's free faces can set its gap. The melt's height is fixed by an assumed volume for each oxide, which the added thickness mostly repeats.", "note": "This is one small glass. Its step scatters from glass to glass by 0.6 to 1.2 V, depending on the layer, so only the mean of many is a prediction. A state's shares are as the DFT code divides it among the atoms, and another division would give other shares.", "zero_of_the_shifts": "The blank only adds HfO₂ to HfO₂, which should shift nothing, yet its vacuum step lies 0.26 ± 0.05 V from that of the stack with no layer, for an unknown cause. So the zero of these shifts is unsure by about that much, and those from the blank were mostly more negative than the measured ones.", "threshold_shift_of_all_cells_V": {"mean": -0.349, "standard_error": 0.079, "cells": 114, "mean_from_the_stack_with_no_layer": -0.101}, "r2SCAN": {"vacuum_step_hafnia_less_silica_eV": -2.119, "slab_gap_eV": 0.212, "highest_filled_state_shares": {"Si": 0.0, "O": 0.3, "Hf": 0.04, "Ti": 0.02, "Tc": 0.65}, "lowest_empty_state_shares": {"Si": 0.0, "O": 0.48, "Hf": 0.01, "Ti": 0.04, "Tc": 0.47}, "threshold_shift_V": 0.187, "largest_force_left_eV_per_angstrom": 0.369, "dopants": {"Tc": {"effective_coordination_number": 3.84, "oxygen_bond_angstrom": 1.776, "share_of_its_oxygens_on_Si": 0.0, "share_of_its_oxygens_on_Hf": 0.56}, "Ti": {"effective_coordination_number": 4.15, "oxygen_bond_angstrom": 1.855, "share_of_its_oxygens_on_Si": 0.36, "share_of_its_oxygens_on_Hf": 0.64}}, "Si_O_Si_bridges": 41, "oxygens_on_one_Si": 14, "O_O_bonds": 1}, "structure_from_the_learned_potentials": {"cell_angstrom": [10.5, 10.5, 30.0], "elements": "Si O O O O Si Si O O O Si O Si O O Si Si O Si Si O O O O O O O Si O O Si O O O O O O O Si O Si Si O O Si O Si O O O O Si O O O O Si O O O Si O O Si O O Si O O Si Si Si O Hf Hf O O O O O O O O Hf O Hf O O O O O Hf O Hf O Hf O O O O O Hf Hf O O Hf Hf O O O O O Hf Hf O O O O Hf Hf O O O O Hf Hf O O O O Hf Hf O O Hf Hf O Hf Hf O O O Hf O Ti O O O O O O Tc O O O Ti O O O Ti Tc O Ti O Ti O O O O Ti O", "tags": "000001011011011100101010101100101100001101100101011011011110000110100100221222121111112221212121122121112212111222111122122112111222222112212211111111111111111111111111111", "positions_angstrom": [[2.89, 8.423, 5.93], [7.888, 6.806, 6.278], [8.286, 2.009, 7.256], [9.665, 8.575, 5.782], [4.387, 8.602, 5.354], [0.443, 3.831, 11.914], [6.776, 9.222, 8.811], [4.143, 3.612, 9.844], [0.548, 3.411, 13.484], [8.072, 8.752, 7.947], [0.896, 9.322, 12.111], [10.129, 5.225, 11.783], [1.938, 3.24, 6.997], [6.957, 10.392, 9.894], [6.492, 5.464, 14.119], [9.816, 6.818, 11.896], [1.843, 8.073, 8.471], [3.144, 2.26, 6.517], [6.605, 1.872, 16.452], [1.388, 6.0, 6.472], [5.783, 1.942, 10.669], [4.971, 0.527, 5.764], [0.815, 10.021, 16.444], [1.742, 9.541, 5.572], [9.077, 7.203, 13.278], [8.966, 5.626, 8.466], [8.874, 7.294, 10.651], [7.217, 4.045, 14.376], [0.643, 9.047, 7.93], [0.4, 2.81, 6.692], [0.482, 1.323, 10.264], [2.182, 4.626, 6.234], [4.411, 9.942, 10.404], [5.741, 0.183, 12.447], [7.006, 9.18, 5.519], [5.868, 2.868, 6.209], [1.496, 6.551, 8.003], [10.315, 5.756, 6.174], [3.532, 8.757, 11.123], [7.59, 5.829, 8.898], [8.16, 8.385, 6.353], [5.686, 0.335, 10.834], [6.38, 7.932, 9.718], [10.125, 0.452, 6.302], [8.85, 5.644, 6.843], [2.101, 1.663, 10.261], [0.329, 9.528, 6.392], [2.519, 8.161, 9.952], [4.987, 1.571, 8.268], [10.292, 2.573, 11.088], [4.411, 7.413, 14.861], [9.874, 1.693, 7.274], [0.312, 10.391, 11.0], [4.523, 7.767, 11.988], [2.157, 7.042, 5.494], [6.737, 6.226, 11.578], [7.414, 6.81, 10.217], [1.924, 4.073, 11.246], [0.604, 7.768, 11.691], [5.635, 9.435, 7.684], [4.702, 1.822, 6.676], [6.578, 3.609, 8.57], [3.113, 8.473, 7.547], [10.217, 3.436, 14.891], [3.289, 4.97, 15.918], [1.97, 3.516, 8.582], [2.58, 3.219, 10.028], [10.328, 1.296, 8.758], [8.047, 4.34, 6.378], [5.416, 2.75, 9.329], [7.188, 3.207, 7.1], [5.518, 9.542, 6.071], [3.468, 2.127, 22.818], [10.467, 0.657, 24.211], [1.666, 7.409, 19.14], [6.963, 2.127, 22.822], [5.212, 4.614, 24.588], [5.218, 7.055, 24.639], [2.758, 9.282, 18.65], [5.219, 9.864, 24.584], [5.162, 8.999, 20.563], [3.623, 6.662, 19.044], [10.464, 3.065, 19.196], [3.216, 10.056, 20.505], [6.604, 3.304, 15.706], [8.565, 2.139, 19.309], [10.464, 4.655, 22.631], [10.462, 7.378, 22.826], [10.472, 9.906, 22.627], [8.686, 3.59, 20.968], [1.72, 9.861, 24.582], [5.469, 9.091, 15.696], [3.465, 4.655, 22.632], [3.512, 5.098, 20.577], [10.465, 2.129, 22.825], [6.992, 4.987, 20.508], [8.961, 6.014, 20.116], [3.466, 7.376, 22.828], [8.713, 4.614, 24.586], [1.795, 6.484, 14.137], [6.97, 7.374, 22.82], [1.905, 2.316, 19.314], [0.057, 4.706, 20.482], [0.514, 4.414, 15.93], [1.72, 1.803, 24.634], [3.468, 0.657, 24.209], [8.862, 9.024, 14.068], [8.711, 7.059, 24.646], [8.706, 8.684, 21.036], [6.995, 3.673, 18.991], [3.805, 1.326, 19.904], [3.472, 9.901, 22.627], [6.966, 5.908, 24.215], [8.714, 3.244, 23.113], [5.234, 3.638, 20.975], [10.35, 8.335, 19.084], [1.46, 0.72, 20.479], [8.801, 0.758, 20.81], [6.964, 0.659, 24.214], [8.715, 8.494, 23.11], [6.839, 6.57, 19.062], [1.713, 4.611, 24.587], [8.719, 9.867, 24.579], [1.708, 6.105, 20.778], [5.194, 2.579, 19.148], [1.715, 8.492, 23.11], [7.983, 1.635, 17.299], [1.682, 8.719, 20.938], [5.286, 1.799, 17.34], [5.213, 1.807, 24.641], [5.214, 3.246, 23.113], [5.218, 8.492, 23.112], [1.709, 7.053, 24.64], [6.966, 9.904, 22.63], [10.461, 5.907, 24.216], [7.142, 9.995, 20.544], [1.799, 3.554, 21.005], [1.716, 3.245, 23.111], [3.462, 5.906, 24.218], [8.808, 4.189, 14.616], [8.713, 1.807, 24.64], [6.967, 4.652, 22.632], [10.336, 9.954, 20.403], [5.42, 8.279, 17.477], [6.869, 1.099, 13.488], [1.735, 7.098, 17.006], [5.262, 6.166, 20.788], [8.322, 0.216, 13.158], [3.427, 3.796, 18.96], [7.588, 9.01, 18.825], [3.769, 9.982, 15.787], [8.59, 7.443, 18.834], [2.51, 9.452, 12.187], [9.891, 0.549, 18.574], [0.875, 5.424, 18.64], [2.454, 10.3, 17.019], [4.047, 5.312, 13.151], [6.604, 1.208, 19.742], [0.184, 9.534, 13.534], [9.744, 0.484, 16.668], [3.359, 6.038, 14.515], [8.894, 6.938, 17.302], [5.895, 6.9, 13.025], [6.652, 8.358, 14.073], [1.605, 5.368, 16.975], [10.047, 1.956, 15.549], [2.265, 1.501, 17.541], [6.414, 0.621, 15.321], [7.0, 2.894, 13.228], [5.248, 7.53, 19.177], [8.731, 9.662, 15.948]]}, "structure_after_r2SCAN": {"cell_angstrom": [10.5, 10.5, 30.0], "elements": "Si O O O O Si Si O O O Si O Si O O Si Si O Si Si O O O O O O O Si O O Si O O O O O O O Si O Si Si O O Si O Si O O O O Si O O O O Si O O O Si O O Si O O Si O O Si Si Si O Hf Hf O O O O O O O O Hf O Hf O O O O O Hf O Hf O Hf O O O O O Hf Hf O O Hf Hf O O O O O Hf Hf O O O O Hf Hf O O O O Hf Hf O O O O Hf Hf O O Hf Hf O Hf Hf O O O Hf O Ti O O O O O O Tc O O O Ti O O O Ti Tc O Ti O Ti O O O O Ti O", "tags": "000001011011011100101010101100101100001101100101011011011110000110100100221222121111112221212121122121112212111222111122122112111222222112212211111111111111111111111111111", "positions_angstrom": [[2.89, 8.423, 5.93], [7.888, 6.806, 6.278], [8.286, 2.009, 7.256], [9.665, 8.575, 5.782], [4.387, 8.602, 5.354], [0.4, 3.981, 11.83], [6.776, 9.222, 8.811], [4.148, 3.624, 9.856], [0.46, 3.6, 13.41], [8.072, 8.752, 7.947], [0.863, 9.443, 12.115], [10.098, 5.38, 11.698], [1.938, 3.24, 6.997], [6.932, 10.364, 9.926], [6.147, 5.546, 14.01], [9.765, 6.961, 11.861], [1.843, 8.073, 8.471], [3.144, 2.26, 6.517], [6.456, 2.032, 16.372], [1.388, 6.0, 6.472], [5.762, 1.916, 10.651], [4.971, 0.527, 5.764], [0.695, 10.376, 16.287], [1.742, 9.541, 5.572], [9.003, 7.375, 13.226], [8.966, 5.626, 8.466], [8.852, 7.422, 10.588], [6.929, 4.135, 14.183], [0.643, 9.047, 7.93], [0.4, 2.81, 6.692], [0.46, 1.418, 10.262], [2.182, 4.626, 6.234], [4.351, 9.931, 10.338], [5.614, 0.127, 12.412], [7.006, 9.18, 5.519], [5.868, 2.868, 6.209], [1.496, 6.551, 8.003], [10.315, 5.756, 6.174], [3.47, 8.778, 11.102], [7.59, 5.821, 8.912], [8.16, 8.385, 6.353], [5.619, 0.313, 10.797], [6.342, 7.921, 9.68], [10.125, 0.452, 6.302], [8.85, 5.644, 6.843], [2.083, 1.736, 10.318], [0.329, 9.528, 6.392], [2.476, 8.147, 9.958], [4.987, 1.571, 8.268], [10.259, 2.71, 11.011], [4.321, 7.466, 14.691], [9.874, 1.693, 7.274], [0.277, 10.503, 11.014], [4.436, 7.751, 11.958], [2.157, 7.042, 5.494], [6.765, 6.297, 11.581], [7.414, 6.843, 10.196], [1.896, 4.192, 11.192], [0.562, 7.899, 11.693], [5.635, 9.435, 7.684], [4.702, 1.822, 6.676], [6.578, 3.609, 8.57], [3.113, 8.473, 7.547], [9.947, 3.683, 14.69], [2.79, 5.356, 16.098], [1.97, 3.516, 8.582], [2.576, 3.276, 10.036], [10.328, 1.296, 8.758], [8.047, 4.34, 6.378], [5.41, 2.755, 9.324], [7.188, 3.207, 7.1], [5.518, 9.542, 6.071], [3.385, 2.47, 22.715], [10.384, 1.0, 24.108], [1.581, 7.769, 19.025], [6.881, 2.47, 22.72], [5.13, 4.957, 24.485], [5.136, 7.398, 24.536], [2.642, 9.635, 18.54], [5.137, 10.207, 24.481], [5.053, 9.306, 20.511], [3.567, 7.068, 19.012], [10.385, 3.383, 19.078], [3.133, 10.37, 20.398], [6.514, 3.451, 15.604], [8.48, 2.419, 19.199], [10.382, 4.998, 22.528], [10.379, 7.721, 22.723], [10.39, 10.249, 22.524], [8.604, 3.878, 20.869], [1.637, 10.204, 24.479], [5.27, 9.237, 15.55], [3.382, 4.998, 22.529], [3.454, 5.447, 20.458], [10.383, 2.472, 22.722], [6.943, 5.258, 20.378], [8.852, 6.299, 20.052], [3.383, 7.719, 22.725], [8.631, 4.957, 24.484], [1.586, 6.842, 14.147], [6.887, 7.717, 22.717], [1.84, 2.631, 19.206], [-0.026, 5.015, 20.37], [-0.002, 4.818, 15.715], [1.637, 2.146, 24.531], [3.386, 1.0, 24.106], [8.78, 9.222, 14.021], [8.629, 7.402, 24.543], [8.625, 9.037, 20.96], [6.932, 3.932, 18.863], [3.724, 1.644, 19.842], [3.389, 10.244, 22.524], [6.883, 6.251, 24.112], [8.631, 3.587, 23.01], [5.178, 3.963, 20.879], [10.242, 8.631, 19.025], [1.372, 1.031, 20.352], [8.717, 1.06, 20.682], [6.882, 1.002, 24.111], [8.632, 8.837, 23.008], [6.746, 6.681, 18.802], [1.63, 4.954, 24.484], [8.637, 10.21, 24.476], [1.608, 6.397, 20.623], [5.119, 2.874, 19.069], [1.632, 8.835, 23.008], [7.829, 1.803, 17.217], [1.608, 9.035, 20.844], [5.147, 2.025, 17.273], [5.131, 2.15, 24.538], [5.132, 3.589, 23.01], [5.136, 8.835, 23.009], [1.627, 7.396, 24.537], [6.884, 10.247, 22.527], [10.378, 6.25, 24.113], [7.035, 10.285, 20.453], [1.708, 3.872, 20.902], [1.634, 3.588, 23.008], [3.38, 6.249, 24.115], [8.534, 4.276, 14.15], [8.631, 2.15, 24.537], [6.884, 4.995, 22.529], [10.248, 10.246, 20.29], [5.239, 8.47, 17.298], [6.654, 1.196, 13.412], [1.448, 7.65, 16.913], [5.249, 6.498, 20.67], [8.189, 0.417, 13.139], [3.385, 4.102, 18.915], [7.224, 9.121, 18.841], [3.598, 10.161, 15.625], [8.469, 7.633, 18.651], [2.486, 9.518, 12.173], [9.795, 0.84, 18.452], [0.705, 5.796, 18.485], [2.327, 10.592, 16.891], [3.503, 5.075, 13.411], [6.517, 1.51, 19.668], [0.118, 9.694, 13.514], [9.602, 0.763, 16.566], [3.074, 6.196, 14.57], [8.938, 7.209, 17.133], [5.893, 7.073, 12.97], [6.6, 8.506, 13.998], [0.996, 5.95, 16.732], [9.82, 2.243, 15.429], [2.194, 1.79, 17.44], [6.239, 0.772, 15.255], [6.542, 2.981, 13.096], [5.28, 7.832, 19.091], [8.634, 9.878, 15.875]]}, "run_times": ["melt and quench of 2 cells with the learned potential PET-MAD, 64 runs (171 atoms): 2,274 to 5,690 s each on 4 vCPUs (AMD EPYC, Intel Xeon).", "r²SCAN relaxation, 128 runs (171 atoms): 137 to 883 s each on 16 vCPUs (AMD EPYC, Intel Xeon).", "HSE06 single point, 3 runs (171 atoms): 1,009 to 1,162 s each on 16 vCPUs (AMD EPYC)."]}